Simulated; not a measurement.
{"formula": "MgMn3Rh3P4", "space_group": "P-6m2", "property": "magnetic ground state among collinear orders", "method": {"name": "r²SCAN", "program": "dft", "known_error": "On metals of V to Ni other than oxides and halides in our tests, it told rightly whether a magnet has a net moment or is an antiferromagnet in 82 of 96, made strong magnets' net moments 14% too large on average, and gave moments to 13 of 22 that have no magnetic order. Its competing phases and elements may have used any of our builds. Put on one zero, their energies agreed within 0.13 meV per atom in nine of ten, but about one magnetic run in fifty ended in another state."}, "notes": ["The moments are spins alone, and a site's is that within a sphere whose radius is about 0.4 of its atom's shortest bond.", "A label such as P1 counts that element's sites, in the structure's order.", "Plain r²SCAN's moments in the antiferromagnetic metals that we tested were about right where the measured ones are large, but 1 to 2 μB too high where those are about 2 μB or less. Plain r²SCAN also gives moments, small or large, to many metals that have no magnetic order."], "caution": "Some of these results are doubtful; see the notes after them.", "structure": {"cell": {"a": 7.06, "c": 3.519}, "sites": [["Mg", "1a", 0, 0, 0], ["Mn", "3j", 0.54, 0.46, 0], ["Rh", "3k", 0.1979, 0.8021, 0.5], ["P", "1c", "1/3", "2/3", 0], ["P", "3k", 0.8215, 0.1785, 0.5]], "relaxed_in": "r²SCAN", "starting_structure": "a calculated one from the Open Quantum Materials Database"}, "values": {"magnetic_order": "antiferromagnetic", "kind_of_order_is_decided_in_this_method": true, "net_moment_μB_per_formula_unit": 0.0, "site_moments_μB": {"Mn": [3.26, -3.26], "P1": [0.09, -0.09]}, "list_of_orders": [{"order": "the ground state's order (spins opposed in none of the Mn–Mn pairs at 2.69 Å, all at 3.49 Å, none at 4.39 Å, all at 4.41 Å and none at 6.19 Å)", "energy_meV_per_magnetic_atom": -85}, {"order": "spins opposed in none of the Mn–Mn pairs at 2.69 Å, none at 3.49 Å, 2/3 at 4.39 Å, none at 4.41 Å and 2/3 at 6.19 Å", "energy_meV_per_magnetic_atom": -66}, {"order": "parallel spins", "energy_meV_per_magnetic_atom": 0}, {"order": "spins opposed in none of the Mn–Mn pairs at 2.69 Å, all at 3.49 Å, 2/3 at 4.39 Å, all at 4.41 Å and 2/3 at 6.19 Å", "energy_meV_per_magnetic_atom": 4.0}]}, "ground_state": {"method": "r²SCAN", "program": "dft", "energy_above_hull_meV_per_atom": 1}, "notes_on_the_results": {"notes": ["By their coarse meshes of k-points, the list's energies can be several meV off.", "Spins are parallel out to 2.68 Å, and opposed in all of the Mn–Mn pairs at 3.52 Å and in none at 4.38 Å. The spins form alternating (001) layers, 3.5 Å apart.", "This is the lowest state found from nine collinear starts. The list's distances and energies, per Mn, are from rougher runs with fewer k-points, on the structure relaxed from parallel spins. With the two compared states relaxed and with the full k-points, this state lies 91 meV per Mn below parallel spins. The list leaves out further states, from +36 up."]}}